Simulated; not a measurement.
{"formula": "Sr2Al2O5", "space_group": "Ima2", "property": "second-order optical susceptibility", "method": {"name": "r²SCAN perturbation theory to third order, for the electrons at low frequency with the ions held", "program": "The DFT code, with our own scripts for the figures over directions", "known_error": "In our tests on 17 crystals with gaps over 1.5 eV in r²SCAN, a main entry was typically 15% from the one measured with infrared light and at worst 3 times it, in NaNO₂, and small entries were far rougher."}, "notes": ["The response has local fields but no excitons, and keeps r²SCAN's own gap, which is about 3.6 eV on its k-mesh, though a mesh can miss the band edges.", "d is half of χ⁽²⁾, in Voigt's notation with x, y and z along a, b and c. Symmetry, and Kleinman's at low frequency, gives the entries that aren't listed, and all change sign in the inverted crystal.", "A powder's d is Kurtz and Perry's root mean square over orientations, which ignores phase matching. The largest d is a size, without its sign.", "Miller's ratio is the powder's d over the cube of the mean linear susceptibility.", "The remaining notes are on the crystal's structure and ground state.", "The gap in r²SCAN is typically 20 to 30% too narrow, by our tests."], "structure": {"cell": {"a": 14.867, "b": 5.547, "c": 5.423}, "sites": [["Sr", "8c", 0.1116, 0.0122, 0], ["Al", "4a", 0, 0, 0.4963], ["Al", "4b", 0.25, 0.572, 0.0237], ["O", "4b", 0.25, 0.6739, 0.33], ["O", "8c", 0.0072, 0.7478, 0.2474], ["O", "8c", 0.1414, 0.0489, 0.4858]], "relaxed_in": "r²SCAN", "starting_structure": "a calculated one from the Alexandria database"}, "values": {"powder_d_pm_per_V": 0.28, "largest_d_with_pump_and_harmonic_polarised_alike_pm_per_V": 0.55, "light_polarised_for_that_d": "along c", "d_pm_per_V": {"d33": 0.55, "d32": -0.31, "d31": -0.14}, "refractive_indices_for_light_polarised": {"along a": 1.826, "along b": 1.809, "along c": 1.804}, "miller_ratio_pm_per_V": 0.023}, "ground_state": {"method": "r²SCAN", "program": "dft", "energy_above_hull_meV_per_atom": 52, "magnetic_order": "none"}, "run_times": {"this_property": ["r²SCAN DFPT Raman tensors and χ⁽²⁾ with their ground state (18 atoms, 3×3×3 k-mesh, 5×5×5 k-mesh for the density and further k-points of its own for the field's response): 69 s on 16 vCPUs (AMD EPYC)."]}}